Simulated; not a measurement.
{"formula": "Sr3Ga2SbO9", "space_group": "P-3m1", "property": "plasma frequency and Fermi velocity", "method": {"name": "r²SCAN", "program": "The DFT code and BoltzTraP2 26.3.1", "known_error": "In our tests on 28 metals, its plasma frequencies missed the measured ones by 13% in the median and were mostly too high, most of all in the magnets Fe and FeSn, at 1.7 and 2.6 times the measured."}, "notes": ["BoltzTraP2 interpolated the bands from 204 irreducible k-points. The sums over the Fermi surface are at 300 K, without spin–orbit coupling. The plasma frequency is Drude's, unscreened. All electrons are taken to have one mean free path λ, which isn't calculated. Correlations that make electrons heavier are left out.", "These are the figures of the magnetic order that is given, and can change much with that order.", "The remaining notes are on the crystal's structure and ground state.", "r²SCAN can give a metal moments that are too large, or that the real one lacks, and can choose the wrong order."], "caution": "The crystal's structure or ground state is in some doubt; see the notes after the results.", "structure": {"cell": {"a": 5.54, "c": 6.849}, "sites": [["Sr", "1a", 0, 0, 0], ["Sr", "2d", "1/3", "2/3", 0.3247], ["Ga", "2d", "1/3", "2/3", 0.8352], ["Sb", "1b", 0, 0, 0.5], ["O", "3e", 0.5, 0, 0], ["O", "6i", 0.1665, 0.8335, 0.6665]], "relaxed_in": "r²SCAN", "starting_structure": "a calculated one from the Alexandria database"}, "values": {"plasma_frequency_eV": 1.44, "rms_fermi_velocity_1e5_m_per_s": 2.14, "resistivity_times_mean_free_path_1e-16_ohm_m2": 52.2, "lowest_plasma_frequency_eV": 0.35, "highest_plasma_frequency_eV": 1.74, "resistivity_times_mean_free_path_along_best_axis_1e-16_ohm_m2": 35.6, "resistivity_times_mean_free_path_along_worst_axis_1e-16_ohm_m2": 798}, "ground_state": {"method": "r²SCAN", "program": "dft", "energy_above_hull_meV_per_atom": 59, "magnetic_order": "antiferromagnetic", "kind_of_order_is_decided_in_this_method": false}, "notes_on_the_results": {"notes": ["The plasma frequency is 1.74 eV in the ab plane and 0.35 along c, with a root mean square of 1.44. On their own k-mesh, these sums have 0.21 states per eV and atom at the Fermi level.", "The resistivity times λ is 35.6 × 10⁻¹⁶ Ω m² in the ab plane and 798 along c, with a harmonic mean of 52.2.", "The remaining notes are on the crystal's structure and ground state.", "The magnetic order is undecided, since the lowest states are too close to rank with confidence.", "The ground state's Fermi level lies about 0.2 eV below a gap of about 2.4 eV, with 2 holes between them for every 30 atoms. The crystal's carriers and moments are those of holes in its anions' p bands. A functional without exact exchange spreads such holes too far, and so can a hybrid on the same symmetric structure. A real crystal would probably trap them, on single anions or in bonds between two, and not be a magnetic metal."]}, "run_times": {"this_property": ["r²SCAN single point with band energies, 5 runs (30 atoms, 243 k-points, spin-polarised): from 17 s (bands at 31 k-points) to 3.6 min (bands at 204 k-points) on 16 vCPUs, summing to 6.9 min.", "BoltzTraP2, band interpolation and Boltzmann transport, 3 runs (30 atoms, 18 bands): from 6 s (69 irreducible k-points) to 8 s (204 irreducible k-points) on 4 vCPUs (AMD EPYC), summing to 21 s.", "Together these used 1.9 vCPU-hours."]}}